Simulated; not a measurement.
{"formula": "CsGdSiS4", "space_group": "P2_12_12_1", "property": "relaxed structure and formation energy", "method": {"name": "r²SCAN+rVV10", "program": "dft", "known_error": "On compounds with a large volume per atom in our tests, it missed measured formation enthalpies by 0.06 eV per atom and volumes by 1.7% on average. Its competing phases and elements may have used any of our builds. Put on one zero, their energies agreed within 0.13 meV per atom in nine of ten, but about one magnetic run in fifty ended in another state."}, "notes": ["A learned potential took the relaxation's first steps, and DFT finished it. No distortion of lower symmetry was looked for, except any that an order of spins or orbitals brings, so the crystal may be unstable against one.", "The hull is built from a list of measured and predicted phases of these elements, in the same method. Most of those were relaxed by a learned potential and then loosely by DFT, which in a few left the potential's cell as it was.", "A label such as S1 counts that element's sites, in the structure's order.", "The gap in r²SCAN+rVV10 is typically 20 to 30% too narrow, by our tests.", "r²SCAN+rVV10 can choose the wrong magnetic order, or give one to a crystal that really has none."], "caution": "Some of these results are doubtful; see the notes after them.", "structure": {"cell": {"a": 6.348, "b": 6.689, "c": 17.59}, "sites": [["Cs", "4a", -0.0025, 0.01, 0.032], ["Gd", "4a", 0.2076, 0.5178, 0.7279], ["Si", "4a", 0.2106, 0.0193, 0.3343], ["S", "4a", 0.0531, 0.515, 0.0939], ["S", "4a", 0.0682, 0.748, 0.8553], ["S", "4a", 0.1052, 0.2457, 0.8465], ["S", "4a", 0.1134, 0.0696, 0.2205]], "relaxed_in": "r²SCAN+rVV10", "before_relaxation": {"source": "a measured one from the Crystallography Open Database", "space_group": "P2_12_12_1", "cell": {"a": 6.375, "b": 6.698, "c": 17.709}, "sites": [["Cs", "4a", 0.0021, 0.0078, 0.0323], ["Gd", "4a", 0.2078, 0.518, 0.7281], ["Si", "4a", 0.2106, 0.0163, 0.334], ["S", "4a", 0.052, 0.5128, 0.0948], ["S", "4a", 0.0702, 0.75, 0.8546], ["S", "4a", 0.1038, 0.2463, 0.8467], ["S", "4a", 0.1143, 0.0661, 0.2207]]}}, "values": {"formation_energy_eV_per_atom": -1.679, "energy_above_hull_meV_per_atom": 0, "cohesive_energy_eV_per_atom": 4.85, "band_gap_eV": 3.02, "gap_is_direct": false, "least_direct_gap_eV": 3.04, "density_g_per_cm3": 3.97, "volume_Å3_per_atom": 26.67, "magnetic_order": "antiferromagnetic", "kind_of_order_is_decided_in_this_method": false, "net_moment_μB_per_formula_unit": 0.0, "dimensions_of_bonding": 3, "is_polar": false, "nearest_neighbours_Å": {"Si–S": 2.1, "Gd–S": 2.79, "Cs–S": 3.42}, "neighbours": {"Cs": "9 S at 3.42 to 4.17 Å and 1 Si at 3.94 Å [1 more S at 4.48 Å]", "Gd": "7 S at 2.79 to 2.99 Å", "Si": "4 S (1 at 2.10, 1 at 2.12 and 2 at 2.13 Å) [SiS₄ tetrahedron, angles 103 to 116°]", "S1": "1 Si at 2.10 Å, 1 Gd at 2.81 Å and 4 Cs (3 at 3.50 to 3.59 and 1 at 4.17 Å)", "S2 and S3": "1 Si at 2.13 Å, 2 Gd at 2.82 to 2.91 Å and 2 Cs at 3.60 to 3.79 Å", "S4": "1 Si at 2.12 Å, 2 Gd at 2.79 and 2.99 Å and 1 Cs at 3.42 Å"}, "shortest_distances_of_other_pairs_Å": {"Gd–Si": 3.35}, "lowest_mixture_of_other_formulas": [{"formula": "Cs2Si2S5", "space_group": "C2/c", "share_of_atoms": 0.643, "formation_energy_eV_per_atom": -1.208, "structure_is_by_analogy": true}, {"formula": "Gd2S3", "space_group": "Pnma", "share_of_atoms": 0.357, "formation_energy_eV_per_atom": -2.392, "structure_is_from": "the Materials Project"}], "energy_above_that_mixture_meV_per_atom": -48}, "measured": ["Measured at an unlisted temperature: a = 6.375 Å, b = 6.698 Å and c = 17.709 Å (Hartenbach and Schleid, Zeitschrift für anorganische und allgemeine Chemie 629, 394, 2003; COD 1535049). The relaxed volume is 1.2% smaller. In the measured cell, the relaxed fractional coordinates put every atom within 0.04 Å of its measured place.", "Measured on CsGdSiS4 (orthorhombic): density 3.922 g/cm³ (X-ray density).", "Measured: volume 27.00 Å³/atom (diffraction)."], "notes_on_the_results": {"notes": ["The lowest orders that were compared lie within 1 meV per magnetic atom of each other, so in this method the crystal would order only below about 10 K, if at all, unless other pairs of spins couple more strongly.", "Through its 7 S, Gd shares edges with 2 Gd and 3 Si, and corners with 2 Gd and 1 Si. Through its 4 S, Si shares edges with 3 Gd, and a corner with 1 Gd. That count leaves out Cs.", "The formation energy is relative to bcc Cs, ferromagnetic hcp Gd, diamond Si and orthorhombic S₈.", "Learned potentials relaxed some other structures of this formula and put them higher, and DFT didn't calculate them, so one may still be lower. The nearest is in space group Pnma, and is estimated to lie about 5 meV per atom higher.", "The relaxed crystal is itself among the listed phases, one from the Materials Project, and the Materials Project or the COD lists a sample in its space group.", "The magnetic order is undecided, since the lowest states are too close to rank with confidence.", "The gap depends on the order: in r²SCAN+rVV10 and on the same k-points, another state, with a net moment of 3.5 μB per formula unit, has a gap that is 0.07 eV narrower.", "The band gap is indirect, from a point near k = (0.36, 0, 0) to the zone-boundary point k = (0.5, 0.5, 0). The least direct gap lies at a point near k = (0.36, 0, 0). Here k is in the reciprocal axes of the conventional cell."]}, "run_times": {"relaxation_and_ground_state": ["The learned potential PET-OMat, first guess at the structure, which DFT may not use (28 atoms): 10 s on 4 vCPUs (AMD EPYC).", "r²SCAN+rVV10 single point, 23 runs (spin-polarised): from 14 s (28 atoms, 12 k-points, light settings) to 85 s (56 atoms, 12 k-points, light settings) on 16 vCPUs, summing to 12 min.", "r²SCAN+rVV10 relaxation (28 atoms, 12 k-points, spin-polarised, 6 steps): 41 s on 16 vCPUs (AMD EPYC).", "r²SCAN+rVV10 single point with band energies, 2 runs (28 atoms, 60 k-points, spin-polarised): 75 s (bands at 43 k-points) and 98 s (bands at 37 k-points) on 16 vCPUs (AMD EPYC).", "Together these used 4.0 vCPU-hours."]}}